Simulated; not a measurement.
{"material": "amorphous B₆₇H₂₇C₆ at 2.210 g/cm³", "family": "covalent amorphous films", "design": {"base": "B", "second": "H", "second_percent": 27, "third": "C", "third_percent": 6, "fourth": null, "fourth_percent": 0, "packing": 102}, "nominal_atomic_percent": {"B": 67.0, "C": 6.0, "H": 27.0}, "method": "One cell of this glass, which learned potentials quenched from the melt and DFT then relaxed. One cell's values scatter about the glass's. Springs hindered gas molecules from forming while it was hot, and where there is Si they also hinder any O from bonding to C or H. The density is an input. So fast a quench leaves far more dangling bonds than a real film has, and the composition may really crystallise or unmix. VASP then calculated the cells in r²SCAN+rVV10 at one k-point, without spin. A cell counts as relaxed if no force is over 0.15 eV/Å. A learned potential proposes how the ions follow a strain or a field, and directions in which it slides are pinned. That can leave one cell's modulus a fifth too high. The moduli are Voigt's averages, an upper bound. Neighbours are counted within 0.4 Å of the sum of their covalent radii but not across four-membered rings, and their means are over the atoms other than hydrogen. The mean bond length averages each kind of bond's median, and leaves out bonds to hydrogen. The formation energy is from the elements' crystals and molecules, whose runs had their own cutoff and k-meshes, with no correction. The electrons' responses are plain r²SCAN's. The spectrum is of independent electrons on a finer mesh, with the empty bands raised by HSE06's shift. The index is at 633 nm, from ε∞ in a finite field, with that spectrum's dispersion. A defect's absorption can pull a cell's index below √ε∞.", "check_against_measurements": {"summary": "Against measurements on deposited films, at their measured densities, this method's mean error, and its root-mean-square error in a change, were: Young's modulus 15% high and 31% (9 cases, and 4 with no value); index 31% high and 76% (10 cases, and 7 with no value); dielectric constant κ 4% low and 23% (13 cases, and 1 with no value). Over amorphous materials of all sorts, they were 1% high and 2% for 50 bond lengths, and 1% high and 13% for 53 coordination numbers. The index did no better than predicting no change. No formation energy or thermal conductivity was compared.", "properties": {"Young's modulus": {"bar": "missed, with an error in a change of 31%, against a bar of 22% and 143% for predicting no change", "least_change_taken_as_resolved": "37%"}, "dielectric constant κ": {"bar": "missed, with an error in a change of 23%, against a bar of 15% and 40% for predicting no change", "least_change_taken_as_resolved": "27%"}, "mean bond length": {"bar": "missed, with an error in a change of 2.7% among films, against a bar of 2% and 22% for predicting no change", "least_change_taken_as_resolved": "4%"}, "mean coordination number": {"bar": "missed, with an error in a change of 13% (15% among films), against a bar of 10% and 69% for predicting no change", "least_change_taken_as_resolved": "17%"}}, "failed": {"refractive index": "an error in a change of 76%, against a bar of 3.5% and 18% for predicting no change"}}, "atoms_in_the_cell": {"B": 81, "C": 7, "H": 33}, "density_g_per_cm3": 2.21, "youngs_modulus_gpa": 284.705, "mean_coordination": 5.898, "mean_bond_length_angstrom": 1.743, "formation_energy_ev_per_atom": 0.2, "pressure_gpa": 16.431, "bulk_modulus_gpa": 169.305, "shear_modulus_gpa": 116.708, "failures": [], "structure_from_the_learned_potential": {"cubic_cell_side_angstrom": 9.07, "positions_angstrom": {"B": [[6.648, 5.1, 1.762], [3.081, 2.464, 4.534], [3.342, 6.59, 9.016], [7.356, 8.026, 1.19], [6.594, 4.352, 3.769], [1.534, 5.968, 3.972], [8.278, 2.857, 0.629], [5.26, 4.336, 1.04], [2.983, 2.261, 1.458], [0.499, 0.236, 0.16], [6.914, 1.671, 1.064], [8.227, 4.414, 1.271], [0.711, 5.71, 5.498], [4.736, 0.054, 2.154], [2.014, 7.56, 3.644], [4.727, 5.993, 3.473], [2.664, 1.003, 4.082], [3.544, 0.689, 0.942], [4.288, 0.172, 3.857], [9.023, 3.436, 2.511], [0.328, 6.327, 0.585], [8.182, 3.834, 4.135], [5.146, 5.856, 6.395], [6.086, 7.205, 7.343], [4.345, 3.522, 6.666], [8.962, 2.052, 8.255], [1.831, 5.666, 6.814], [0.132, 3.721, 8.319], [4.732, 7.74, 3.441], [3.198, 6.41, 4.04], [4.2, 5.381, 5.007], [3.397, 7.931, 4.64], [2.467, 5.286, 5.226], [1.948, 8.753, 4.854], [4.857, 1.91, 6.495], [6.743, 0.213, 0.161], [3.01, 3.468, 8.557], [0.669, 7.483, 4.775], [7.026, 8.684, 7.547], [3.293, 0.874, 2.536], [8.46, 1.736, 1.965], [5.861, 5.485, 4.745], [6.647, 6.585, 5.711], [6.497, 6.587, 1.019], [1.646, 6.07, 8.563], [4.198, 1.23, 5.094], [1.286, 8.368, 6.386], [4.551, 3.144, 2.109], [5.635, 8.166, 0.969], [7.875, 7.162, 7.655], [6.771, 3.825, 0.342], [3.9, 2.099, 0.065], [0.556, 6.909, 6.66], [1.669, 4.4, 8.115], [2.478, 3.442, 6.785], [6.96, 2.696, 4.259], [3.809, 0.61, 6.749], [2.442, 7.164, 7.405], [3.476, 6.595, 6.032], [3.38, 3.91, 5.303], [4.423, 5.117, 8.842], [5.475, 8.515, 8.299], [5.497, 2.664, 0.805], [3.519, 2.151, 7.528], [2.755, 4.988, 0.304], [5.522, 1.696, 2.244], [3.003, 8.313, 6.252], [5.199, 6.881, 8.894], [5.198, 4.615, 2.686], [8.192, 8.466, 8.795], [4.656, 2.828, 5.026], [8.024, 4.922, 2.862], [8.438, 2.206, 3.614], [6.156, 7.043, 4.078], [5.438, 3.027, 3.551], [8.627, 4.455, 5.616], [6.78, 6.067, 8.46], [7.055, 1.394, 3.008], [8.989, 3.021, 6.771], [8.181, 5.973, 6.291], [8.006, 4.452, 7.205]], "C": [[7.517, 0.498, 6.388], [0.457, 0.662, 1.657], [7.999, 6.873, 0.182], [5.158, 4.652, 7.439], [7.921, 1.757, 7.084], [1.261, 2.71, 6.035], [6.635, 4.526, 7.988]], "H": [[1.264, 5.318, 3.053], [0.083, 1.514, 4.244], [5.15, 2.162, 8.801], [1.337, 1.632, 6.026], [8.454, 5.986, 3.062], [2.822, 9.029, 0.381], [0.922, 1.368, 8.458], [3.202, 7.165, 0.968], [0.309, 8.836, 2.244], [2.498, 4.857, 1.453], [6.986, 0.308, 3.45], [1.886, 2.634, 1.318], [1.196, 2.989, 4.996], [3.277, 3.292, 2.188], [6.746, 0.697, 5.657], [7.862, 8.145, 2.224], [0.716, 6.733, 1.619], [6.338, 7.784, 5.148], [1.354, 1.075, 2.075], [1.446, 8.721, 8.841], [7.049, 2.239, 7.507], [2.722, 1.167, 7.285], [2.04, 7.909, 2.521], [0.12, 5.051, 0.784], [8.689, 7.804, 4.348], [0.815, 0.214, 6.916], [8.333, 0.063, 5.837], [7.963, 2.437, 6.127], [4.503, 0.078, 7.837], [7.088, 7.194, 3.404], [5.84, 1.695, 7.035], [6.733, 2.465, 5.371], [1.116, 3.577, 2.527]]}}, "structure_relaxed_by_dft": {"cubic_cell_side_angstrom": 9.07, "positions_angstrom": {"B": [[6.636, 5.125, 1.738], [2.775, 2.52, 4.655], [3.384, 6.594, 9.013], [7.392, 8.015, 1.192], [6.531, 4.293, 3.86], [1.486, 5.989, 3.936], [8.301, 2.871, 0.662], [5.281, 4.342, 1.046], [3.021, 2.303, 1.412], [0.581, 0.214, 0.127], [6.976, 1.628, 1.115], [8.2, 4.426, 1.31], [0.708, 5.701, 5.505], [4.781, 0.085, 2.183], [1.976, 7.565, 3.623], [4.694, 6.019, 3.476], [2.573, 1.065, 4.032], [3.614, 0.693, 0.933], [4.24, 0.208, 3.856], [9.001, 3.425, 2.509], [0.355, 6.341, 0.606], [8.113, 3.788, 4.146], [5.14, 5.875, 6.394], [6.128, 7.231, 7.329], [4.365, 3.534, 6.66], [8.949, 2.103, 8.196], [1.807, 5.661, 6.844], [0.14, 3.762, 8.28], [4.635, 7.764, 3.368], [3.152, 6.422, 4.043], [4.134, 5.46, 5.046], [3.371, 7.948, 4.66], [2.388, 5.27, 5.207], [1.905, 8.792, 4.81], [4.819, 1.916, 6.439], [6.784, 0.219, 0.174], [3.032, 3.483, 8.656], [0.632, 7.49, 4.788], [7.052, 8.707, 7.555], [3.238, 0.833, 2.49], [8.534, 1.709, 1.944], [5.821, 5.489, 4.763], [6.609, 6.637, 5.691], [6.533, 6.589, 0.977], [1.688, 6.083, 8.604], [4.067, 1.258, 5.07], [1.224, 8.408, 6.348], [4.58, 3.147, 2.096], [5.673, 8.167, 0.971], [7.914, 7.193, 7.628], [6.782, 3.884, 0.354], [4.005, 2.094, 0.085], [0.48, 6.956, 6.63], [1.678, 4.42, 8.141], [2.525, 3.459, 6.889], [6.892, 2.567, 4.168], [3.757, 0.635, 6.773], [2.425, 7.164, 7.409], [3.453, 6.663, 6.039], [3.323, 3.969, 5.364], [4.42, 5.08, 8.853], [5.489, 8.529, 8.305], [5.616, 2.676, 0.829], [3.568, 2.159, 7.577], [2.783, 5.004, 0.34], [5.601, 1.747, 2.343], [2.96, 8.348, 6.268], [5.229, 6.893, 8.861], [5.216, 4.653, 2.685], [8.245, 8.473, 8.794], [4.479, 2.859, 5.003], [7.928, 4.899, 2.904], [8.447, 2.173, 3.62], [6.092, 7.038, 4.062], [5.313, 3.102, 3.582], [8.599, 4.444, 5.604], [6.842, 6.059, 8.401], [7.166, 1.269, 2.972], [0.007, 3.07, 6.694], [8.122, 5.993, 6.224], [8.037, 4.466, 7.256]], "C": [[7.534, 0.5, 6.379], [0.534, 0.623, 1.63], [8.025, 6.881, 0.183], [5.169, 4.656, 7.432], [7.921, 1.793, 7.023], [1.406, 2.604, 6.108], [6.651, 4.514, 7.973]], "H": [[1.172, 5.328, 3.04], [0.09, 1.501, 4.287], [5.241, 2.163, 8.818], [1.394, 1.532, 6.21], [8.38, 5.96, 3.135], [2.861, 9.012, 0.435], [0.883, 1.394, 8.466], [3.272, 7.2, 0.957], [0.333, 8.811, 2.227], [2.535, 4.857, 1.493], [7.103, 0.18, 3.413], [1.9, 2.628, 1.284], [1.274, 2.801, 5.008], [3.29, 3.2, 2.308], [6.757, 0.651, 5.636], [7.941, 8.119, 2.204], [0.722, 6.779, 1.642], [6.297, 7.817, 5.098], [1.454, 0.998, 2.06], [1.553, 8.797, 8.709], [7.034, 2.312, 7.38], [2.74, 1.176, 7.461], [2.068, 7.929, 2.504], [0.138, 5.061, 0.9], [8.652, 7.806, 4.343], [0.756, 0.225, 6.927], [8.345, 0.058, 5.821], [8.027, 2.429, 6.05], [4.476, 0.007, 7.825], [6.983, 7.2, 3.333], [5.831, 1.586, 6.855], [6.627, 2.197, 5.23], [1.091, 3.618, 2.529]]}}, "run_times": ["melt and quenches on learned NEPs in LAMMPS, and an anneal on PET-MAD-S 1.6, 6 runs (121 to 126 atoms): 6,567 to 9,365 s each on 4 vCPUs (AMD EPYC).", "r²SCAN+rVV10 relaxation in VASP, 6 runs (121 to 126 atoms): 470 to 808 s each on 16 vCPUs (AMD EPYC, Intel Xeon).", "r²SCAN response to a field in VASP, 4 runs (121 to 124 atoms): 704 to 1,126 s each on 16 vCPUs (AMD EPYC, Intel Xeon).", "r²SCAN+rVV10 force constants in VASP, 4 runs (121 to 124 atoms): 552 to 822 s each on 16 vCPUs (AMD EPYC).", "r²SCAN+rVV10 elastic constants in VASP, 6 runs (121 to 126 atoms): 513 to 1,199 s each on 16 vCPUs (AMD EPYC, Intel Xeon).", "HSE06 levels in VASP, 4 runs (121 to 124 atoms): 38 to 62 s each on 16 vCPUs (AMD EPYC, Intel Xeon).", "r²SCAN optical spectrum in VASP, 4 runs (121 to 124 atoms): 198 to 285 s each on 16 vCPUs (AMD EPYC, Intel Xeon)."]}